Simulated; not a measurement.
{"formula": "La2ScRh4Ga3", "space_group": "P-4m2", "property": "Bader charges", "method": {"name": "r²SCAN, with Bader's analysis of the density", "program": "our DFT code", "known_error": "In our tests on over 100 crystals, our DFT code's and VASP's mean charges of an element differed by 0.01 e in the median, and by about 0.3 e at most, in perchlorates, where our DFT code's match a calculation with all the electrons."}, "notes": ["Sites are numbered by element in the order of the structure's list, and are given only where an element's atoms differ by 0.05 e or more.", "A Bader charge is not an oxidation state: in a salt it's usually smaller, and in an alloy it also counts how the atoms share the space.", "Our own script averages the atoms' charges, and gives any maximum of the density on a bond between two like atoms of a non-metal or metalloid to those atoms.", "Electrons between the atoms, as in an electride, count as an atom's unless the density has a maximum there."], "values": {"mean_charges_e": {"La": 1.55, "Sc": 1.48, "Rh": -1.18, "Ga": 0.04}, "charges_of_unlike_sites_e": {"Rh1": -0.83, "Rh2": -0.84, "Rh3": -1.52, "Ga1": -0.11, "Ga2": 0.12}, "mean_basin_volumes_Å3": {"La": 21.8, "Sc": 11.5, "Rh": 22.8, "Ga": 16.0}}, "structure": {"cell": {"a": 4.265, "c": 10.69}, "sites": [["La", "2g", 0, 0.5, 0.2702], ["Sc", "1a", 0, 0, 0], ["Rh", "1c", 0.5, 0.5, 0.5], ["Rh", "1d", 0, 0, 0.5], ["Rh", "2g", 0, 0.5, 0.8565], ["Ga", "1b", 0.5, 0.5, 0], ["Ga", "2g", 0, 0.5, 0.6175]], "relaxed_in": "r²SCAN", "starting_structure": "a calculated one from the Alexandria database"}, "ground_state": {"method": "r²SCAN", "program": "our DFT code", "energy_above_hull_meV_per_atom": 48, "magnetic_order": "none"}, "run_times": {"this_property": ["Our DFT code, r²SCAN single point with Bader charges (10 atoms, 432 k-points): 47 s on 4 vCPUs (AMD EPYC)."]}}